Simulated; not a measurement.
{"formula": "VIr2Pt", "space_group": "P4/mmm", "property": "relaxed structure and formation energy", "method": {"name": "r²SCAN", "program": "dft", "known_error": "On magnetic metals in our tests, it missed measured formation enthalpies by 0.08 eV per atom and volumes by 2% on average. Its competing phases and elements may have used any of our builds. Put on one zero, their energies agreed within 0.13 meV per atom in nine of ten, but about one magnetic run in fifty ended in another state."}, "notes": ["A learned potential took the relaxation's first steps, and DFT finished it. No distortion of lower symmetry was looked for, except any that an order of spins or orbitals brings, so the crystal may be unstable against one.", "The values with spin–orbit coupling rest on a further run, with no atom moved and the spins started along c. All the others leave it out.", "The hull is built from a list of measured and predicted phases of these elements, in the same method. Most of those were relaxed by a learned potential and then loosely by DFT, which in a few left the potential's cell as it was.", "In our tests the cohesive energies of 22 transition metals missed by 0.4 eV per atom on average, and a compound carries its elements' errors in proportion.", "The states at the Fermi level are averaged over about 0.1 eV.", "The formation energy is relative to bcc V, fcc Ir and fcc Pt.", "Our list of phases has no other structure of this formula, so none was compared.", "r²SCAN can give a metal moments that are too large, or that the real one lacks, and can choose the wrong order."], "structure": {"cell": {"a": 3.863, "c": 3.778}, "sites": [["V", "1a", 0, 0, 0], ["Ir", "2e", 0, 0.5, 0.5], ["Pt", "1c", 0.5, 0.5, 0]], "relaxed_in": "r²SCAN", "before_relaxation": {"source": "a calculated one from the Alexandria database", "space_group": "P4/mmm", "cell": {"a": 3.886, "c": 3.808}, "sites": [["V", "1a", 0, 0, 0], ["Ir", "2e", 0, 0.5, 0.5], ["Pt", "1c", 0.5, 0.5, 0]]}}, "values": {"formation_energy_eV_per_atom": -0.488, "energy_above_hull_meV_per_atom": 56, "cohesive_energy_eV_per_atom": 6.64, "band_gap_eV": 0.0, "states_at_fermi_level_per_eV_per_atom": 0.68, "unenhanced_sommerfeld_coefficient_mJ_per_K2_per_mol_of_atoms": 1.6, "density_g_per_cm3": 18.57, "volume_Å3_per_atom": 14.1, "magnetic_order": "ferromagnetic", "kind_of_order_is_decided_in_this_method": true, "net_moment_μB_per_formula_unit": 0.65, "formation_energy_with_spin_orbit_eV_per_atom": -0.483, "band_gap_with_spin_orbit_eV": 0.0, "states_at_fermi_level_with_spin_orbit_per_eV_per_atom": 0.69, "dimensions_of_bonding": 3, "is_polar": false, "nearest_neighbours_Å": {"Ir–Pt": 2.7, "V–Ir": 2.7}, "neighbours": {"V": "8 Ir at 2.70 Å and 4 Pt at 2.73 Å [cuboctahedron]", "Ir": "4 V at 2.70 Å, 4 Pt at 2.70 Å and 4 Ir at 2.73 Å [cuboctahedron]", "Pt": "8 Ir at 2.70 Å and 4 V at 2.73 Å [cuboctahedron]"}, "shortest_distances_of_other_pairs_Å": {"V–V": 3.78, "Pt–Pt": 3.78}, "lowest_mixture_of_other_formulas": [{"formula": "VIr3", "space_group": "P6_3/mmc", "share_of_atoms": 0.667, "formation_energy_eV_per_atom": -0.554, "structure_is_from": "the Materials Project"}, {"formula": "VPt3", "space_group": "Pm-3m", "share_of_atoms": 0.333, "formation_energy_eV_per_atom": -0.524, "structure_is_from": "the Materials Project"}], "energy_above_that_mixture_meV_per_atom": 56}, "notes_on_the_results": {"notes": ["The VIr₃ in the mixture lies 19 meV per atom below a measured form, which is in space group Pm-3m (COD 1538096)."]}, "run_times": {"relaxation_and_ground_state": ["The learned potential PET-OMat, first guess at the structure, which DFT may not use (4 atoms): 10 s on 4 vCPUs (AMD EPYC).", "r²SCAN single point, 9 runs: from 5 s (4 atoms, 150 k-points, spin-polarised) to 35 s (8 atoms, 384 k-points, spin-polarised, light settings) on 4 vCPUs, summing to 2.0 min.", "r²SCAN single point, 2 runs (spin-polarised): 21 s (8 atoms, 12×12×12 k-mesh) and 24 s (16 atoms, 160 k-points, light settings) on 16 vCPUs (Intel Xeon).", "r²SCAN relaxation (4 atoms, 640 k-points, spin-polarised, 5 steps): 11 s on 4 vCPUs (AMD EPYC).", "r²SCAN relaxation (4 atoms, 3,456 k-points, spin-polarised, 4 steps): 19 s on 16 vCPUs (Intel Xeon).", "r²SCAN single point, 2 runs (8 atoms, spin-polarised, light settings): 31 s (300 k-points) and 46 s (294 k-points) on 4 vCPUs (Intel Xeon).", "r²SCAN single point with band energies (4 atoms, 3,456 k-points, bands at 322 k-points, spin-polarised): 21 s on 16 vCPUs (Intel Xeon).", "r²SCAN single point with density of states (4 atoms, 2,662 k-points, spin-polarised): 51 s on 4 vCPUs (Intel Xeon).", "r²SCAN+SOC single point with density of states (4 atoms, 2,662 k-points): 46 s on 16 vCPUs (Intel Xeon).", "Together these used 53 vCPU-minutes."]}}